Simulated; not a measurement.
{"formula": "SiO2", "space_group": "C2/m", "property": "infrared spectrum", "method": {"name": "r²SCAN, from the harmonic vibrations at Γ and the Born charges", "program": "dft", "known_error": "In our tests of r²SCAN on 200 measured infrared and Raman lines of 41 crystals, half of the frequencies were within 1.6% and nine in ten within 7%, soft ones worst, but no intensity was compared with a measurement."}, "notes": ["By symmetry, the optical modes are 48Ag + 51Bg, seen in Raman spectra alone; and 46Au + 50Bu, seen in infrared spectra alone.", "Only a few kinds of bond are examined in naming a mode's motion, so it may also stretch others.", "The lines are at their harmonic, transverse frequencies, and a negative one is imaginary. Stability away from Γ wasn't calculated. Intensities are areas, averaged over directions and for a mole of the formula as it's written. A relative one has the largest as 100, and is null where symmetry forbids the line. Brackets give the direction of the field that is absorbed. Only the main shares of the kinetic energy are given.", "The remaining notes are on the crystal's structure and ground state.", "The gap in r²SCAN is typically 20 to 30% too narrow, by our tests."], "caution": "Some of these results are doubtful; see the notes after them.", "structure": {"cell": {"a": 9.624, "b": 30.754, "c": 7.356, "beta": 91.68}, "sites": [["Si", "4g", 0, 0.0808, 0], ["Si", "8j", 0.0089, 0.2294, 0.2857], ["Si", "8j", 0.1208, 0.0496, 0.3689], ["Si", "8j", 0.1602, 0.378, 0.5269], ["Si", "8j", 0.1898, 0.1525, 0.8323], ["Si", "8j", 0.1967, 0.3014, 0.8208], ["O", "4h", 0, 0.0666, 0.5], ["O", "4h", 0, 0.2384, 0.5], ["O", "4h", 0, 0.3921, 0.5], ["O", "4i", 0.1624, 0, 0.419], ["O", "8j", 0.0643, 0.0507, 0.1605], ["O", "8j", 0.0635, 0.1835, 0.7638], ["O", "8j", 0.0654, 0.2691, 0.8203], ["O", "8j", 0.1241, 0.1101, 0.9241], ["O", "8j", 0.1684, 0.2272, 0.2272], ["O", "8j", 0.174, 0.339, 0.6715], ["O", "8j", 0.2127, 0.3225, 0.0204], ["O", "8j", 0.2178, 0.3617, 0.3354], ["O", "8j", 0.2458, 0.4196, 0.6018]], "relaxed_in": "r²SCAN", "starting_structure": "a calculated one from the Materials Project"}, "values": {"infrared_active_lines": 96, "strongest_line_cm-1": null, "as_calculated_for_the_unstable_structure": {"strongest_line_cm-1": 1089, "its_intensity_km_per_mol": 450, "total_intensity_km_per_mol": 2446, "highest_polar_longitudinal_frequency_cm-1": 1273, "lines": [{"frequency_cm-1": -34, "symmetry": "Bg", "relative_intensity": null, "raman_active": true, "kinetic_energy": "O 84%, Si 16%"}, {"frequency_cm-1": -20, "symmetry": "Bg", "relative_intensity": null, "raman_active": true, "kinetic_energy": "O 88%"}, {"frequency_cm-1": -16, "symmetry": "Bu (⊥ b)", "relative_intensity": 0, "raman_active": false, "kinetic_energy": "O 84%, Si 16%"}, {"frequency_cm-1": 32, "symmetry": "Bg", "relative_intensity": null, "raman_active": true, "kinetic_energy": "O 65%, Si 35%"}, {"frequency_cm-1": 41, "symmetry": "Ag", "relative_intensity": null, "raman_active": true, "kinetic_energy": "O 72%, Si 28%"}, {"frequency_cm-1": 44, "symmetry": "Bu (⊥ b)", "relative_intensity": 0, "raman_active": false, "kinetic_energy": "O 85%, Si 15%"}, {"frequency_cm-1": 49, "symmetry": "Au (∥ b)", "relative_intensity": 0, "raman_active": false, "kinetic_energy": "O 86%"}, {"frequency_cm-1": 50, "symmetry": "Bg", "relative_intensity": null, "raman_active": true, "kinetic_energy": "O 75%, Si 25%"}, {"frequency_cm-1": 54, "symmetry": "Bu (⊥ b)", "relative_intensity": 0, "raman_active": false, "kinetic_energy": "O 83%, Si 17%"}, {"frequency_cm-1": 76, "symmetry": "Bg", "relative_intensity": null, "raman_active": true, "kinetic_energy": "O 70%, Si 30%"}, {"frequency_cm-1": 81, "symmetry": "Ag", "relative_intensity": null, "raman_active": true, "kinetic_energy": "O 92%"}, {"frequency_cm-1": 89, "symmetry": "Au (∥ b)", "relative_intensity": 0, "raman_active": false, "kinetic_energy": "O 84%, Si 16%"}, {"frequency_cm-1": 90, "symmetry": "Ag", "relative_intensity": null, "raman_active": true, "kinetic_energy": "O 75%, Si 25%"}, {"frequency_cm-1": 92, "symmetry": "Bu (⊥ b)", "relative_intensity": 0, "raman_active": false, "kinetic_energy": "O 76%, Si 24%"}, {"frequency_cm-1": 98, "symmetry": "Ag", "relative_intensity": null, "raman_active": true, "kinetic_energy": "O 79%, Si 21%"}, {"frequency_cm-1": 108, "symmetry": "Au (∥ b)", "relative_intensity": 0, "raman_active": false, "kinetic_energy": "O 72%, Si 28%"}, {"frequency_cm-1": 113, "symmetry": "Bg", "relative_intensity": null, "raman_active": true, "kinetic_energy": "O 79%, Si 21%"}, {"frequency_cm-1": 116, "symmetry": "Bu (⊥ b)", "relative_intensity": 0, "raman_active": false, "kinetic_energy": "O 88%"}, {"frequency_cm-1": 121, "symmetry": "Ag", "relative_intensity": null, "raman_active": true, "kinetic_energy": "O 73%, Si 27%"}, {"frequency_cm-1": 125, "symmetry": "Bg", "relative_intensity": null, "raman_active": true, "kinetic_energy": "O 69%, Si 31%"}, {"frequency_cm-1": 131, "symmetry": "Bu (⊥ b)", "relative_intensity": 0, "raman_active": false, "kinetic_energy": "O 69%, Si 31%"}, {"frequency_cm-1": 132, "symmetry": "Au (∥ b)", "relative_intensity": 0, "raman_active": false, "kinetic_energy": "O 93%"}, {"frequency_cm-1": 135, "symmetry": "Ag", "relative_intensity": null, "raman_active": true, "kinetic_energy": "O 81%, Si 19%"}, {"frequency_cm-1": 138, "symmetry": "Bu (⊥ b)", "relative_intensity": 0, "raman_active": false, "kinetic_energy": "O 68%, Si 32%"}, {"frequency_cm-1": 140, "symmetry": "Bg", "relative_intensity": null, "raman_active": true, "kinetic_energy": "O 70%, Si 30%"}, {"frequency_cm-1": 151, "symmetry": "Ag", "relative_intensity": null, "raman_active": true, "kinetic_energy": "O 78%, Si 22%"}, {"frequency_cm-1": 156, "symmetry": "Au (∥ b)", "relative_intensity": 0, "raman_active": false, "kinetic_energy": "O 87%"}, {"frequency_cm-1": 157, "symmetry": "Bg", "relative_intensity": null, "raman_active": true, "kinetic_energy": "O 66%, Si 34%"}, {"frequency_cm-1": 160, "symmetry": "Bu (⊥ b)", "relative_intensity": 0, "raman_active": false, "kinetic_energy": "O 78%, Si 22%"}, {"frequency_cm-1": 169, "symmetry": "Ag", "relative_intensity": null, "raman_active": true, "kinetic_energy": "O 86%"}, {"frequency_cm-1": 172, "symmetry": "Au (∥ b)", "relative_intensity": 0, "raman_active": false, "kinetic_energy": "O 79%, Si 21%"}, {"frequency_cm-1": 187, "symmetry": "Bu (⊥ b)", "relative_intensity": 0, "raman_active": false, "kinetic_energy": "O 73%, Si 27%"}, {"frequency_cm-1": 187, "symmetry": "Au (∥ b)", "relative_intensity": 0, "raman_active": false, "kinetic_energy": "O 70%, Si 30%"}, {"frequency_cm-1": 196, "symmetry": "Bg", "relative_intensity": null, "raman_active": true, "kinetic_energy": "O 73%, Si 27%"}, {"frequency_cm-1": 203, "symmetry": "Ag", "relative_intensity": null, "raman_active": true, "kinetic_energy": "O 77%, Si 23%"}, {"frequency_cm-1": 213, "symmetry": "Bg", "relative_intensity": null, "raman_active": true, "kinetic_energy": "O 76%, Si 24%"}, {"frequency_cm-1": 217, "symmetry": "Bu (⊥ b)", "relative_intensity": 0, "raman_active": false, "kinetic_energy": "O 77%, Si 23%"}, {"frequency_cm-1": 218, "symmetry": "Bg", "relative_intensity": null, "raman_active": true, "kinetic_energy": "O 78%, Si 22%"}, {"frequency_cm-1": 241, "symmetry": "Au (∥ b)", "relative_intensity": 0, "raman_active": false, "kinetic_energy": "O 76%, Si 24%"}, {"frequency_cm-1": 246, "symmetry": "Bg", "relative_intensity": null, "raman_active": true, "kinetic_energy": "O 89%"}, {"frequency_cm-1": 248, "symmetry": "Ag", "relative_intensity": null, "raman_active": true, "kinetic_energy": "O 69%, Si 31%"}, {"frequency_cm-1": 251, "symmetry": "Bu (⊥ b)", "relative_intensity": 0, "raman_active": false, "kinetic_energy": "O 84%, Si 16%"}, {"frequency_cm-1": 255, "symmetry": "Ag", "relative_intensity": null, "raman_active": true, "kinetic_energy": "O 76%, Si 24%"}, {"frequency_cm-1": 263, "symmetry": "Au (∥ b)", "relative_intensity": 0, "raman_active": false, "kinetic_energy": "O 72%, Si 28%"}, {"frequency_cm-1": 266, "symmetry": "Ag", "relative_intensity": null, "raman_active": true, "kinetic_energy": "O 89%"}, {"frequency_cm-1": 268, "symmetry": "Bu (⊥ b)", "relative_intensity": 0, "raman_active": false, "kinetic_energy": "O 89%"}, {"frequency_cm-1": 269, "symmetry": "Au (∥ b)", "relative_intensity": 0, "raman_active": false, "kinetic_energy": "O 78%, Si 22%"}, {"frequency_cm-1": 273, "symmetry": "Bg", "relative_intensity": null, "raman_active": true, "kinetic_energy": "O 79%, Si 21%"}, {"frequency_cm-1": 275, "symmetry": "Au (∥ b)", "relative_intensity": 0, "raman_active": false, "kinetic_energy": "O 86%"}, {"frequency_cm-1": 281, "symmetry": "Bu (⊥ b)", "relative_intensity": 0, "raman_active": false, "kinetic_energy": "O 79%, Si 21%"}, {"frequency_cm-1": 287, "symmetry": "Bg", "relative_intensity": null, "raman_active": true, "kinetic_energy": "O 59%, Si 41%"}, {"frequency_cm-1": 287, "symmetry": "Ag", "relative_intensity": null, "raman_active": true, "kinetic_energy": "O 76%, Si 24%"}, {"frequency_cm-1": 289, "symmetry": "Bu (⊥ b)", "relative_intensity": 0, "raman_active": false, "kinetic_energy": "O 83%, Si 17%"}, {"frequency_cm-1": 296, "symmetry": "Bg", "relative_intensity": null, "raman_active": true, "kinetic_energy": "O 77%, Si 23%"}, {"frequency_cm-1": 303, "symmetry": "Au (∥ b)", "relative_intensity": 0, "raman_active": false, "kinetic_energy": "O 80%, Si 20%"}, {"frequency_cm-1": 304, "symmetry": "Bu (⊥ b)", "relative_intensity": 0, "raman_active": false, "kinetic_energy": "O 89%"}, {"frequency_cm-1": 309, "symmetry": "Au (∥ b)", "relative_intensity": 0, "raman_active": false, "kinetic_energy": "O 78%, Si 22%"}, {"frequency_cm-1": 310, "symmetry": "Ag", "relative_intensity": null, "raman_active": true, "kinetic_energy": "O 86%"}, {"frequency_cm-1": 315, "symmetry": "Bu (⊥ b)", "relative_intensity": 0, "raman_active": false, "kinetic_energy": "O 63%, Si 37%"}, {"frequency_cm-1": 316, "symmetry": "Bg", "relative_intensity": null, "raman_active": true, "kinetic_energy": "O 61%, Si 39%"}, {"frequency_cm-1": 318, "symmetry": "Ag", "relative_intensity": null, "raman_active": true, "kinetic_energy": "O 73%, Si 27%"}, {"frequency_cm-1": 321, "symmetry": "Bg", "relative_intensity": null, "raman_active": true, "kinetic_energy": "O 74%, Si 26%"}, {"frequency_cm-1": 323, "symmetry": "Au (∥ b)", "relative_intensity": 0, "raman_active": false, "kinetic_energy": "O 77%, Si 23%"}, {"frequency_cm-1": 327, "symmetry": "Bu (⊥ b)", "relative_intensity": 0, "raman_active": false, "kinetic_energy": "O 89%"}, {"frequency_cm-1": 333, "symmetry": "Au (∥ b)", "relative_intensity": 0, "raman_active": false, "kinetic_energy": "O 75%, Si 25%"}, {"frequency_cm-1": 335, "symmetry": "Ag", "relative_intensity": null, "raman_active": true, "kinetic_energy": "O 86%"}, {"frequency_cm-1": 336, "symmetry": "Ag", "relative_intensity": null, "raman_active": true, "kinetic_energy": "O 76%, Si 24%"}, {"frequency_cm-1": 343, "symmetry": "Bu (⊥ b)", "relative_intensity": 1, "raman_active": false, "kinetic_energy": "O 86%"}, {"frequency_cm-1": 345, "symmetry": "Bg", "relative_intensity": null, "raman_active": true, "kinetic_energy": "O 84%, Si 16%"}, {"frequency_cm-1": 353, "symmetry": "Bg", "relative_intensity": null, "raman_active": true, "kinetic_energy": "O 61%, Si 39%"}, {"frequency_cm-1": 359, "symmetry": "Bu (⊥ b)", "relative_intensity": 1, "raman_active": false, "kinetic_energy": "O 86%"}, {"frequency_cm-1": 359, "symmetry": "Au (∥ b)", "relative_intensity": 0, "raman_active": false, "kinetic_energy": "O 86%"}, {"frequency_cm-1": 360, "symmetry": "Ag", "relative_intensity": null, "raman_active": true, "kinetic_energy": "O 91%"}, {"frequency_cm-1": 361, "symmetry": "Bg", "relative_intensity": null, "raman_active": true, "kinetic_energy": "O 74%, Si 26%"}, {"frequency_cm-1": 365, "symmetry": "Ag", "relative_intensity": null, "raman_active": true, "kinetic_energy": "O 88%"}, {"frequency_cm-1": 366, "symmetry": "Bu (⊥ b)", "relative_intensity": 0, "raman_active": false, "kinetic_energy": "O 69%, Si 31%"}, {"frequency_cm-1": 369, "symmetry": "Au (∥ b)", "relative_intensity": 0, "raman_active": false, "kinetic_energy": "O 90%"}, {"frequency_cm-1": 376, "symmetry": "Au (∥ b)", "relative_intensity": 0, "raman_active": false, "kinetic_energy": "O 93%"}, {"frequency_cm-1": 379, "symmetry": "Ag", "relative_intensity": null, "raman_active": true, "kinetic_energy": "O 89%"}, {"frequency_cm-1": 383, "symmetry": "Au (∥ b)", "relative_intensity": 0, "raman_active": false, "kinetic_energy": "O 79%, Si 21%"}, {"frequency_cm-1": 385, "symmetry": "Bg", "relative_intensity": null, "raman_active": true, "kinetic_energy": "O 74%, Si 26%"}, {"frequency_cm-1": 386, "symmetry": "Bu (⊥ b)", "relative_intensity": 1, "raman_active": false, "kinetic_energy": "O 78%, Si 22%"}, {"frequency_cm-1": 389, "symmetry": "Ag", "relative_intensity": null, "raman_active": true, "kinetic_energy": "O 83%, Si 17%"}, {"frequency_cm-1": 394, "symmetry": "Bg", "relative_intensity": null, "raman_active": true, "kinetic_energy": "O 74%, Si 26%"}, {"frequency_cm-1": 394, "symmetry": "Bu (⊥ b)", "relative_intensity": 8, "raman_active": false, "kinetic_energy": "O 70%, Si 30%"}, {"frequency_cm-1": 395, "symmetry": "Ag", "relative_intensity": null, "raman_active": true, "kinetic_energy": "O 83%, Si 17%"}, {"frequency_cm-1": 400, "symmetry": "Au (∥ b)", "relative_intensity": 0, "raman_active": false, "kinetic_energy": "O 72%, Si 28%"}, {"frequency_cm-1": 404, "symmetry": "Bg", "relative_intensity": null, "raman_active": true, "kinetic_energy": "O 74%, Si 26%"}, {"frequency_cm-1": 406, "symmetry": "Ag", "relative_intensity": null, "raman_active": true, "kinetic_energy": "O 77%, Si 23%"}, {"frequency_cm-1": 410, "symmetry": "Bu (⊥ b)", "relative_intensity": 5, "raman_active": false, "kinetic_energy": "O 71%, Si 29%"}, {"frequency_cm-1": 412, "symmetry": "Bg", "relative_intensity": null, "raman_active": true, "kinetic_energy": "O 74%, Si 26%"}, {"frequency_cm-1": 416, "symmetry": "Au (∥ b)", "relative_intensity": 1, "raman_active": false, "kinetic_energy": "O 86%"}, {"frequency_cm-1": 419, "symmetry": "Bu (⊥ b)", "relative_intensity": 18, "raman_active": false, "kinetic_energy": "O 76%, Si 24%"}, {"frequency_cm-1": 421, "symmetry": "Bg", "relative_intensity": null, "raman_active": true, "kinetic_energy": "O 79%, Si 21%"}, {"frequency_cm-1": 421, "symmetry": "Ag", "relative_intensity": null, "raman_active": true, "kinetic_energy": "O 89%"}, {"frequency_cm-1": 424, "symmetry": "Au (∥ b)", "relative_intensity": 1, "raman_active": false, "kinetic_energy": "O 78%, Si 22%"}, {"frequency_cm-1": 426, "symmetry": "Bg", "relative_intensity": null, "raman_active": true, "kinetic_energy": "O 70%, Si 30%"}, {"frequency_cm-1": 429, "symmetry": "Bu (⊥ b)", "relative_intensity": 3, "raman_active": false, "kinetic_energy": "O 70%, Si 30%"}, {"frequency_cm-1": 432, "symmetry": "Bu (⊥ b)", "relative_intensity": 6, "raman_active": false, "kinetic_energy": "O 81%, Si 19%"}, {"frequency_cm-1": 441, "symmetry": "Au (∥ b)", "relative_intensity": 4, "raman_active": false, "kinetic_energy": "O 84%, Si 16%"}, {"frequency_cm-1": 446, "symmetry": "Au (∥ b)", "relative_intensity": 19, "raman_active": false, "kinetic_energy": "O 74%, Si 26%"}, {"frequency_cm-1": 447, "symmetry": "Ag", "relative_intensity": null, "raman_active": true, "kinetic_energy": "O 84%, Si 16%"}, {"frequency_cm-1": 449, "symmetry": "Bg", "relative_intensity": null, "raman_active": true, "kinetic_energy": "O 80%, Si 20%"}, {"frequency_cm-1": 459, "symmetry": "Ag", "relative_intensity": null, "raman_active": true, "kinetic_energy": "O 78%, Si 22%"}, {"frequency_cm-1": 461, "symmetry": "Bg", "relative_intensity": null, "raman_active": true, "kinetic_energy": "O 78%, Si 22%"}, {"frequency_cm-1": 461, "symmetry": "Bu (⊥ b)", "relative_intensity": 9, "raman_active": false, "kinetic_energy": "O 81%, Si 19%"}, {"frequency_cm-1": 466, "symmetry": "Bu (⊥ b)", "relative_intensity": 9, "raman_active": false, "kinetic_energy": "O 78%, Si 22%"}, {"frequency_cm-1": 475, "symmetry": "Ag", "relative_intensity": null, "raman_active": true, "kinetic_energy": "O 89%"}, {"frequency_cm-1": 489, "symmetry": "Au (∥ b)", "relative_intensity": 1, "raman_active": false, "kinetic_energy": "O 57%, Si 43%"}, {"frequency_cm-1": 520, "symmetry": "Bg", "relative_intensity": null, "raman_active": true, "kinetic_energy": "O 51%, Si 49%"}, {"frequency_cm-1": 526, "symmetry": "Bu (⊥ b)", "relative_intensity": 15, "raman_active": false, "kinetic_energy": "O 55%, Si 45%"}, {"frequency_cm-1": 545, "symmetry": "Bu (⊥ b)", "relative_intensity": 0, "raman_active": false, "kinetic_energy": "Si 60%, O 40%"}, {"frequency_cm-1": 551, "symmetry": "Ag", "relative_intensity": null, "raman_active": true, "kinetic_energy": "O 60%, Si 40%"}, {"frequency_cm-1": 554, "symmetry": "Au (∥ b)", "relative_intensity": 4, "raman_active": false, "kinetic_energy": "Si 58%, O 42%"}, {"frequency_cm-1": 556, "symmetry": "Au (∥ b)", "relative_intensity": 3, "raman_active": false, "kinetic_energy": "Si 51%, O 49%"}, {"frequency_cm-1": 573, "symmetry": "Ag", "relative_intensity": null, "raman_active": true, "kinetic_energy": "Si 61%, O 39%"}, {"frequency_cm-1": 595, "symmetry": "Ag", "relative_intensity": null, "raman_active": true, "kinetic_energy": "Si 56%, O 44%"}, {"frequency_cm-1": 601, "symmetry": "Bu (⊥ b)", "relative_intensity": 0, "raman_active": false, "kinetic_energy": "Si 55%, O 45%"}, {"frequency_cm-1": 613, "symmetry": "Bg", "relative_intensity": null, "raman_active": true, "kinetic_energy": "Si 65%, O 35%"}, {"frequency_cm-1": 615, "symmetry": "Au (∥ b)", "relative_intensity": 0, "raman_active": false, "kinetic_energy": "Si 58%, O 42%"}, {"frequency_cm-1": 630, "symmetry": "Bg", "relative_intensity": null, "raman_active": true, "kinetic_energy": "Si 71%, O 29%"}, {"frequency_cm-1": 636, "symmetry": "Au (∥ b)", "relative_intensity": 2, "raman_active": false, "kinetic_energy": "Si 69%, O 31%"}, {"frequency_cm-1": 679, "symmetry": "Ag", "relative_intensity": null, "raman_active": true, "kinetic_energy": "Si 74%, O 26%"}, {"frequency_cm-1": 684, "symmetry": "Bg", "relative_intensity": null, "raman_active": true, "kinetic_energy": "Si 68%, O 32%"}, {"frequency_cm-1": 688, "symmetry": "Bu (⊥ b)", "relative_intensity": 2, "raman_active": false, "kinetic_energy": "Si 76%, O 24%"}, {"frequency_cm-1": 712, "symmetry": "Ag", "relative_intensity": null, "raman_active": true, "kinetic_energy": "Si 70%, O 30%"}, {"frequency_cm-1": 713, "symmetry": "Au (∥ b)", "relative_intensity": 1, "raman_active": false, "kinetic_energy": "Si 77%, O 23%"}, {"frequency_cm-1": 727, "symmetry": "Bg", "relative_intensity": null, "raman_active": true, "kinetic_energy": "Si 80%, O 20%"}, {"frequency_cm-1": 734, "symmetry": "Bu (⊥ b)", "relative_intensity": 0, "raman_active": false, "kinetic_energy": "Si 85%"}, {"frequency_cm-1": 770, "symmetry": "Ag", "relative_intensity": null, "raman_active": true, "kinetic_energy": "Si 90%"}, {"frequency_cm-1": 775, "symmetry": "Bu (⊥ b)", "relative_intensity": 1, "raman_active": false, "kinetic_energy": "Si 90%"}, {"frequency_cm-1": 777, "symmetry": "Bg", "relative_intensity": null, "raman_active": true, "kinetic_energy": "Si 88%"}, {"frequency_cm-1": 781, "symmetry": "Au (∥ b)", "relative_intensity": 0, "raman_active": false, "kinetic_energy": "Si 91%"}, {"frequency_cm-1": 782, "symmetry": "Au (∥ b)", "relative_intensity": 3, "raman_active": false, "kinetic_energy": "Si 87%"}, {"frequency_cm-1": 783, "symmetry": "Ag", "relative_intensity": null, "raman_active": true, "kinetic_energy": "Si 90%", "motion": "stretches Si–O"}, {"frequency_cm-1": 786, "symmetry": "Bg", "relative_intensity": null, "raman_active": true, "kinetic_energy": "Si 91%", "motion": "stretches Si–O"}, {"frequency_cm-1": 786, "symmetry": "Au (∥ b)", "relative_intensity": 0, "raman_active": false, "kinetic_energy": "Si 87%"}, {"frequency_cm-1": 787, "symmetry": "Bu (⊥ b)", "relative_intensity": 3, "raman_active": false, "kinetic_energy": "Si 89%", "motion": "stretches Si–O"}, {"frequency_cm-1": 788, "symmetry": "Ag", "relative_intensity": null, "raman_active": true, "kinetic_energy": "Si 91%"}, {"frequency_cm-1": 792, "symmetry": "Au (∥ b)", "relative_intensity": 0, "raman_active": false, "kinetic_energy": "Si 87%"}, {"frequency_cm-1": 792, "symmetry": "Bg", "relative_intensity": null, "raman_active": true, "kinetic_energy": "Si 88%", "motion": "stretches Si–O"}, {"frequency_cm-1": 793, "symmetry": "Bu (⊥ b)", "relative_intensity": 0, "raman_active": false, "kinetic_energy": "Si 87%"}, {"frequency_cm-1": 798, "symmetry": "Ag", "relative_intensity": null, "raman_active": true, "kinetic_energy": "Si 86%", "motion": "stretches Si–O"}, {"frequency_cm-1": 801, "symmetry": "Bg", "relative_intensity": null, "raman_active": true, "kinetic_energy": "Si 88%"}, {"frequency_cm-1": 805, "symmetry": "Bu (⊥ b)", "relative_intensity": 1, "raman_active": false, "kinetic_energy": "Si 89%", "motion": "stretches Si–O"}, {"frequency_cm-1": 808, "symmetry": "Ag", "relative_intensity": null, "raman_active": true, "kinetic_energy": "Si 85%, O 15%"}, {"frequency_cm-1": 810, "symmetry": "Au (∥ b)", "relative_intensity": 0, "raman_active": false, "kinetic_energy": "Si 86%", "motion": "stretches Si–O"}, {"frequency_cm-1": 818, "symmetry": "Au (∥ b)", "relative_intensity": 0, "raman_active": false, "kinetic_energy": "Si 82%, O 18%"}, {"frequency_cm-1": 819, "symmetry": "Ag", "relative_intensity": null, "raman_active": true, "kinetic_energy": "Si 83%, O 17%", "motion": "stretches Si–O"}, {"frequency_cm-1": 821, "symmetry": "Bu (⊥ b)", "relative_intensity": 0, "raman_active": false, "kinetic_energy": "Si 85%, O 15%", "motion": "stretches Si–O"}, {"frequency_cm-1": 831, "symmetry": "Ag", "relative_intensity": null, "raman_active": true, "kinetic_energy": "Si 80%, O 20%", "motion": "stretches Si–O"}, {"frequency_cm-1": 1068, "symmetry": "Bg", "relative_intensity": null, "raman_active": true, "kinetic_energy": "O 77%, Si 23%", "motion": "stretches Si–O"}, {"frequency_cm-1": 1073, "symmetry": "Bu (⊥ b)", "relative_intensity": 29, "raman_active": false, "kinetic_energy": "O 77%, Si 23%", "motion": "stretches Si–O"}, {"frequency_cm-1": 1076, "symmetry": "Bg", "relative_intensity": null, "raman_active": true, "kinetic_energy": "O 76%, Si 24%", "motion": "stretches Si–O"}, {"frequency_cm-1": 1089, "symmetry": "Au (∥ b)", "relative_intensity": 100, "raman_active": false, "kinetic_energy": "O 76%, Si 24%", "motion": "stretches Si–O"}, {"frequency_cm-1": 1091, "symmetry": "Bu (⊥ b)", "relative_intensity": 52, "raman_active": false, "kinetic_energy": "O 76%, Si 24%", "motion": "stretches Si–O"}, {"frequency_cm-1": 1091, "symmetry": "Ag", "relative_intensity": null, "raman_active": true, "kinetic_energy": "O 76%, Si 24%", "motion": "stretches Si–O"}, {"frequency_cm-1": 1095, "symmetry": "Bg", "relative_intensity": null, "raman_active": true, "kinetic_energy": "O 76%, Si 24%", "motion": "stretches Si–O"}, {"frequency_cm-1": 1096, "symmetry": "Bu (⊥ b)", "relative_intensity": 44, "raman_active": false, "kinetic_energy": "O 76%, Si 24%", "motion": "stretches Si–O"}, {"frequency_cm-1": 1098, "symmetry": "Au (∥ b)", "relative_intensity": 0, "raman_active": false, "kinetic_energy": "O 78%, Si 22%", "motion": "stretches Si–O"}, {"frequency_cm-1": 1099, "symmetry": "Bg", "relative_intensity": null, "raman_active": true, "kinetic_energy": "O 76%, Si 24%", "motion": "stretches Si–O"}, {"frequency_cm-1": 1100, "symmetry": "Ag", "relative_intensity": null, "raman_active": true, "kinetic_energy": "O 77%, Si 23%", "motion": "stretches Si–O"}, {"frequency_cm-1": 1104, "symmetry": "Bg", "relative_intensity": null, "raman_active": true, "kinetic_energy": "O 78%, Si 22%", "motion": "stretches Si–O"}, {"frequency_cm-1": 1105, "symmetry": "Ag", "relative_intensity": null, "raman_active": true, "kinetic_energy": "O 77%, Si 23%", "motion": "stretches Si–O"}, {"frequency_cm-1": 1106, "symmetry": "Au (∥ b)", "relative_intensity": 16, "raman_active": false, "kinetic_energy": "O 77%, Si 23%", "motion": "stretches Si–O"}, {"frequency_cm-1": 1106, "symmetry": "Bu (⊥ b)", "relative_intensity": 42, "raman_active": false, "kinetic_energy": "O 77%, Si 23%", "motion": "stretches Si–O"}, {"frequency_cm-1": 1108, "symmetry": "Bu (⊥ b)", "relative_intensity": 55, "raman_active": false, "kinetic_energy": "O 78%, Si 22%", "motion": "stretches Si–O"}, {"frequency_cm-1": 1111, "symmetry": "Bg", "relative_intensity": null, "raman_active": true, "kinetic_energy": "O 78%, Si 22%", "motion": "stretches Si–O"}, {"frequency_cm-1": 1112, "symmetry": "Au (∥ b)", "relative_intensity": 0, "raman_active": false, "kinetic_energy": "O 77%, Si 23%", "motion": "stretches Si–O"}, {"frequency_cm-1": 1115, "symmetry": "Bu (⊥ b)", "relative_intensity": 32, "raman_active": false, "kinetic_energy": "O 78%, Si 22%", "motion": "stretches Si–O"}, {"frequency_cm-1": 1116, "symmetry": "Bg", "relative_intensity": null, "raman_active": true, "kinetic_energy": "O 78%, Si 22%", "motion": "stretches Si–O"}, {"frequency_cm-1": 1116, "symmetry": "Ag", "relative_intensity": null, "raman_active": true, "kinetic_energy": "O 78%, Si 22%", "motion": "stretches Si–O"}, {"frequency_cm-1": 1118, "symmetry": "Bg", "relative_intensity": null, "raman_active": true, "kinetic_energy": "O 78%, Si 22%", "motion": "stretches Si–O"}, {"frequency_cm-1": 1118, "symmetry": "Bu (⊥ b)", "relative_intensity": 9, "raman_active": false, "kinetic_energy": "O 78%, Si 22%", "motion": "stretches Si–O"}, {"frequency_cm-1": 1171, "symmetry": "Bg", "relative_intensity": null, "raman_active": true, "kinetic_energy": "O 87%", "motion": "stretches Si–O"}, {"frequency_cm-1": 1183, "symmetry": "Bu (⊥ b)", "relative_intensity": 0, "raman_active": false, "kinetic_energy": "O 92%", "motion": "stretches Si–O"}, {"frequency_cm-1": 1185, "symmetry": "Au (∥ b)", "relative_intensity": 0, "raman_active": false, "kinetic_energy": "O 85%", "motion": "stretches Si–O"}, {"frequency_cm-1": 1198, "symmetry": "Au (∥ b)", "relative_intensity": 4, "raman_active": false, "kinetic_energy": "O 80%, Si 20%", "motion": "stretches Si–O"}, {"frequency_cm-1": 1200, "symmetry": "Ag", "relative_intensity": null, "raman_active": true, "kinetic_energy": "O 85%, Si 15%", "motion": "stretches Si–O"}, {"frequency_cm-1": 1201, "symmetry": "Bu (⊥ b)", "relative_intensity": 0, "raman_active": false, "kinetic_energy": "O 81%, Si 19%", "motion": "stretches Si–O"}, {"frequency_cm-1": 1204, "symmetry": "Bg", "relative_intensity": null, "raman_active": true, "kinetic_energy": "O 85%, Si 15%", "motion": "stretches Si–O"}, {"frequency_cm-1": 1205, "symmetry": "Ag", "relative_intensity": null, "raman_active": true, "kinetic_energy": "O 85%, Si 15%", "motion": "stretches Si–O"}, {"frequency_cm-1": 1209, "symmetry": "Bu (⊥ b)", "relative_intensity": 12, "raman_active": false, "kinetic_energy": "O 79%, Si 21%", "motion": "stretches Si–O"}, {"frequency_cm-1": 1215, "symmetry": "Au (∥ b)", "relative_intensity": 9, "raman_active": false, "kinetic_energy": "O 79%, Si 21%", "motion": "stretches Si–O"}, {"frequency_cm-1": 1220, "symmetry": "Ag", "relative_intensity": null, "raman_active": true, "kinetic_energy": "O 81%, Si 19%", "motion": "stretches Si–O"}, {"frequency_cm-1": 1220, "symmetry": "Bg", "relative_intensity": null, "raman_active": true, "kinetic_energy": "O 81%, Si 19%", "motion": "stretches Si–O"}, {"frequency_cm-1": 1222, "symmetry": "Au (∥ b)", "relative_intensity": 0, "raman_active": false, "kinetic_energy": "O 77%, Si 23%", "motion": "stretches Si–O"}, {"frequency_cm-1": 1225, "symmetry": "Bu (⊥ b)", "relative_intensity": 0, "raman_active": false, "kinetic_energy": "O 84%, Si 16%", "motion": "stretches Si–O"}, {"frequency_cm-1": 1228, "symmetry": "Bg", "relative_intensity": null, "raman_active": true, "kinetic_energy": "O 83%, Si 17%", "motion": "stretches Si–O"}, {"frequency_cm-1": 1232, "symmetry": "Bu (⊥ b)", "relative_intensity": 2, "raman_active": false, "kinetic_energy": "O 79%, Si 21%", "motion": "stretches Si–O"}, {"frequency_cm-1": 1233, "symmetry": "Bg", "relative_intensity": null, "raman_active": true, "kinetic_energy": "O 79%, Si 21%", "motion": "stretches Si–O"}, {"frequency_cm-1": 1235, "symmetry": "Au (∥ b)", "relative_intensity": 0, "raman_active": false, "kinetic_energy": "O 78%, Si 22%", "motion": "stretches Si–O"}, {"frequency_cm-1": 1251, "symmetry": "Ag", "relative_intensity": null, "raman_active": true, "kinetic_energy": "O 77%, Si 23%", "motion": "stretches Si–O"}, {"frequency_cm-1": 1252, "symmetry": "Au (∥ b)", "relative_intensity": 2, "raman_active": false, "kinetic_energy": "O 78%, Si 22%", "motion": "stretches Si–O"}, {"frequency_cm-1": 1269, "symmetry": "Ag", "relative_intensity": null, "raman_active": true, "kinetic_energy": "O 75%, Si 25%", "motion": "stretches Si–O"}]}}, "ground_state": {"method": "r²SCAN", "program": "dft", "energy_above_hull_meV_per_atom": 15, "magnetic_order": "none"}, "notes_on_the_results": {"notes": ["No line or strength counts as a value, since the structure is unstable.", "The Born charges, as means over directions and each element's atoms, are 3.31 for Si and −1.65 for O. A line's dipole needn't follow from the mean Born charges, since their principal values run from 2.76 to 4.00 for Si and from −3.20 to −0.85 for O.", "An imaginary frequency means that in r²SCAN the crystal would distort along that vibration. Moving the atoms along the vibration at 34i cm⁻¹ would lower the space group to P-1.", "The remaining notes are on the crystal's structure and ground state.", "The crystal lies 15 meV per atom above another structure of this formula, a measured one (COD 9005017) in space group P3_221."]}, "run_times": {"this_property": ["r²SCAN DFPT Γ-point phonons, permittivity and Born charges with their ground state (66 atoms, 10 k-points, further k-points of its own for the field's response): 13 min on 16 vCPUs (Intel Xeon)."]}}